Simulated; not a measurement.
{"material": "amorphous Si₂₇Sb₁₀Se₆₃", "family": "selector and phase-change alloys", "design": {"base": "Se", "second": "Sb", "second_percent": 10, "third": "Si", "third_percent": 27, "fourth": null, "fourth_percent": 0}, "nominal_atomic_percent": {"Sb": 10.0, "Se": 63.0, "Si": 27.0}, "method": "One cell of this glass, which learned potentials quenched from the melt and DFT then relaxed. One cell's values scatter about the glass's. The melts were cooled under a load, which was chosen to bring six trial glasses near their measured densities. So fast a quench leaves more disorder than a real glass has, and the composition may really crystallise or unmix. VASP then calculated the cells in r²SCAN+rVV10 at one k-point, without spin. A cell counts as relaxed if no force is over 0.15 eV/Å. A learned potential proposes how the ions follow a strain or a field, and directions in which it slides are pinned. That can leave one cell's modulus a fifth too high. The moduli are Voigt's averages, an upper bound. Neighbours are counted within 0.4 Å of the sum of their covalent radii but not across four-membered rings, and their means are over the atoms. The mean bond length averages each kind of bond's median. The formation energy is from the elements' crystals and molecules, whose runs had their own cutoff and k-meshes, with no correction. The electrons' responses are plain r²SCAN's. The spectrum is of independent electrons on a finer mesh, with the empty bands raised by HSE06's shift. Tauc's line is fitted where α is 100,000 to 400,000 per cm. The index is at 1550 nm, from that spectrum alone. The index leaves out the defects' absorption, below the Tauc gap or under 0.25 eV in r²SCAN. A nearly gapless cell's index can be a fifth from the others'.", "check_against_measurements": {"summary": "Against measurements on chalcogenide films and glasses, this method's mean error, and its root-mean-square error in a change, were: density 3% low and 4% (32 cases, and 1 with no value); Young's modulus 14% low and 20% (32 cases); index 7% high and 11% (18 cases); dielectric constant κ 4% high and 24% (8 cases, and 2 with no value); Tauc gap 22% low and 29% (27 cases). Over amorphous materials of all sorts, they were 1% high and 2% for 50 bond lengths, and 1% high and 13% for 53 coordination numbers. Between like materials the Tauc gap did no better than predicting no change. There were too few cases to judge dielectric constant κ. No formation energy or thermal conductivity was compared.", "properties": {"density": {"bar": "met", "least_change_taken_as_resolved": "10%"}, "Young's modulus": {"bar": "missed, with an error in a change of 20%, against a bar of 13% and 44% for predicting no change", "least_change_taken_as_resolved": "22%"}, "refractive index": {"bar": "missed, with an error in a change of 11%, against a bar of 3.5% and 22% for predicting no change", "least_change_taken_as_resolved": "13%"}, "mean bond length": {"bar": "missed, with an error in a change of 2.7% among films, against a bar of 2% and 22% for predicting no change", "least_change_taken_as_resolved": "4%"}, "mean coordination number": {"bar": "missed, with an error in a change of 13% (15% among films), against a bar of 10% and 69% for predicting no change", "least_change_taken_as_resolved": "17%"}}, "failed": {"Tauc gap, between like materials": "an error in a change of 29%, against a bar of 9% and 24% for predicting no change"}}, "atoms_in_the_cell": {"Sb": 10, "Se": 63, "Si": 27}, "density_g_per_cm3": 3.492, "mean_coordination": 2.64, "mean_bond_length_angstrom": 2.359, "formation_energy_ev_per_atom": -0.349, "static_dielectric_constant": 7.726, "refractive_index": 2.211, "tauc_gap_ev": 2.364, "electronic_dielectric_constant": 4.97, "hse06_gap_between_levels_at_gamma_ev": 0.898, "failures": ["It gave no elastic constants. They came out unstable, which this method's noise can cause."], "structure_from_the_learned_potential": {"cubic_cell_side_angstrom": 14.771, "positions_angstrom": {"Sb": [[3.276, 4.113, 6.074], [3.061, 11.694, 12.663], [4.505, 0.938, 3.557], [1.481, 13.906, 13.713], [13.676, 14.228, 12.447], [12.943, 14.735, 3.039], [6.168, 10.399, 4.907], [13.997, 12.719, 10.044], [0.496, 0.307, 8.93], [5.788, 12.924, 7.215]], "Se": [[8.6, 1.844, 3.045], [7.214, 6.745, 5.935], [7.236, 1.389, 11.284], [4.036, 5.555, 4.044], [8.869, 4.321, 8.51], [12.218, 5.601, 8.407], [2.515, 0.26, 10.608], [3.308, 14.019, 2.008], [3.291, 4.458, 10.073], [10.859, 10.298, 10.895], [6.582, 3.35, 5.703], [6.437, 6.286, 10.001], [1.297, 8.82, 6.098], [4.307, 7.536, 1.313], [8.914, 0.278, 6.344], [7.425, 5.433, 2.507], [2.237, 6.729, 12.991], [7.674, 11.183, 6.871], [3.798, 8.576, 10.268], [12.353, 1.248, 5.245], [2.153, 2.114, 4.362], [10.027, 0.061, 12.944], [1.557, 11.448, 10.317], [2.131, 9.781, 14.141], [13.256, 10.82, 4.986], [5.998, 8.251, 13.263], [12.669, 7.362, 5.048], [3.314, 10.481, 2.96], [7.383, 9.961, 10.596], [13.679, 9.099, 1.669], [0.725, 1.54, 1.109], [8.681, 13.157, 9.674], [13.707, 3.87, 3.403], [3.881, 6.69, 7.263], [5.039, 12.475, 9.699], [10.847, 13.227, 3.521], [0.821, 6.826, 9.344], [6.975, 14.668, 0.225], [5.071, 2.707, 1.783], [9.461, 8.19, 8.005], [1.892, 4.808, 1.347], [9.578, 6.71, 11.162], [1.591, 2.98, 12.638], [0.844, 5.025, 6.058], [4.096, 11.243, 6.202], [4.989, 4.656, 13.518], [10.146, 4.426, 5.129], [10.706, 4.919, 1.596], [11.292, 11.849, 0.2], [0.152, 12.583, 0.803], [11.729, 1.32, 1.179], [10.372, 9.345, 2.794], [2.057, 13.63, 7.366], [11.549, 12.924, 7.264], [8.132, 3.159, 14.378], [13.01, 9.396, 8.321], [6.489, 12.656, 3.549], [5.405, 11.306, 0.294], [10.828, 8.222, 14.093], [13.149, 7.185, 11.566], [13.364, 4.25, 14.31], [10.793, 1.176, 9.518], [13.913, 10.238, 12.868]], "Si": [[12.454, 3.445, 1.492], [3.038, 4.71, 12.339], [6.245, 5.268, 4.465], [10.088, 6.22, 8.965], [5.934, 8.26, 11.002], [3.834, 9.729, 0.858], [11.604, 9.677, 0.899], [2.909, 13.136, 9.419], [10.922, 14.291, 5.505], [7.172, 1.929, 1.265], [8.282, 4.759, 6.375], [13.788, 8.981, 6.205], [8.054, 1.119, 13.398], [9.183, 0.277, 10.857], [4.659, 12.215, 2.284], [4.246, 6.462, 9.529], [0.978, 3.173, 2.646], [12.489, 9.14, 3.62], [13.339, 12.17, 13.993], [9.185, 4.072, 3.084], [13.387, 7.37, 9.301], [0.701, 3.485, 14.664], [9.284, 8.768, 10.21], [9.991, 14.266, 8.192], [1.55, 6.861, 7.2], [4.352, 6.809, 13.902], [12.061, 9.032, 12.347]]}}, "structure_relaxed_by_dft": {"cubic_cell_side_angstrom": 14.896, "positions_angstrom": {"Sb": [[3.151, 3.704, 5.661], [3.17, 11.825, 12.94], [5.337, 0.785, 3.782], [1.752, 14.052, 14.182], [14.076, 14.486, 12.892], [12.999, 0.41, 3.015], [5.615, 10.016, 5.141], [14.274, 13.092, 10.425], [0.758, 0.55, 9.407], [5.709, 12.763, 7.209]], "Se": [[8.783, 2.063, 3.1], [7.211, 6.918, 5.846], [6.871, 0.328, 11.775], [4.04, 5.453, 3.934], [9.112, 4.571, 8.368], [12.437, 5.814, 8.462], [2.833, 0.295, 10.979], [3.453, 14.159, 2.718], [3.44, 4.566, 10.151], [11.052, 10.485, 10.971], [6.745, 3.498, 5.742], [6.588, 6.385, 10.002], [1.402, 8.697, 6.151], [4.309, 7.617, 1.316], [8.866, 14.892, 6.181], [7.338, 5.533, 2.428], [2.345, 6.921, 12.979], [7.255, 10.71, 7.067], [3.977, 8.695, 10.242], [12.153, 1.594, 5.171], [1.884, 2.163, 3.988], [10.07, 14.448, 12.886], [1.606, 11.673, 10.614], [2.132, 9.857, 14.26], [13.598, 10.93, 5.051], [6.074, 8.28, 13.36], [12.824, 7.511, 5.101], [3.106, 10.503, 2.995], [7.567, 10.018, 10.884], [13.896, 9.228, 1.719], [0.488, 1.751, 0.862], [8.732, 12.908, 9.482], [13.487, 4.035, 3.152], [3.955, 6.546, 7.251], [5.078, 12.403, 9.776], [11.262, 13.412, 3.567], [0.904, 6.759, 9.396], [7.468, 14.453, 0.718], [5.249, 2.453, 1.797], [9.657, 8.446, 8.057], [1.611, 5.018, 1.199], [9.808, 6.845, 11.163], [1.38, 3.319, 12.527], [0.822, 4.93, 6.059], [3.727, 11.32, 6.356], [4.912, 4.686, 13.738], [10.247, 4.847, 4.908], [10.546, 5.076, 1.269], [11.556, 12.03, 0.3], [0.298, 12.7, 1.015], [11.649, 1.441, 1.016], [10.598, 9.544, 2.845], [2.127, 13.974, 7.711], [11.822, 13.464, 7.394], [8.224, 2.725, 14.301], [13.316, 9.557, 8.381], [6.463, 12.159, 3.827], [5.267, 11.477, 0.411], [11.076, 8.413, 14.207], [13.408, 7.432, 11.649], [13.253, 4.397, 14.163], [10.043, 1.23, 9.589], [14.112, 10.471, 13.015]], "Si": [[12.304, 3.609, 1.215], [3.067, 4.853, 12.392], [6.243, 5.327, 4.446], [10.298, 6.448, 8.936], [6.058, 8.306, 11.084], [3.772, 9.805, 0.924], [11.836, 9.834, 0.945], [3.046, 13.309, 9.685], [11.044, 14.553, 5.504], [7.336, 1.775, 1.329], [8.416, 5.006, 6.249], [14.049, 9.057, 6.261], [8.149, 0.548, 13.679], [8.912, 14.671, 10.943], [4.583, 12.244, 2.548], [4.38, 6.561, 9.495], [0.689, 3.348, 2.492], [12.716, 9.297, 3.685], [13.622, 12.35, 14.287], [9.191, 4.297, 2.942], [13.663, 7.538, 9.37], [0.487, 3.706, 14.591], [9.474, 8.928, 10.298], [9.876, 14.36, 8.149], [1.638, 6.691, 7.223], [4.389, 6.894, 14.024], [12.273, 9.255, 12.444]]}}, "run_times": ["melt and quench on a learned NEP in LAMMPS, and an anneal on PET-MAD-S 1.6, 6 runs (100 atoms): 982 to 1,102 s each on 4 vCPUs (AMD EPYC).", "r²SCAN+rVV10 relaxation in VASP, 6 runs (100 atoms): 907 to 2,827 s each on 16 vCPUs (AMD EPYC, Intel Xeon).", "r²SCAN response to a field in VASP, 4 runs (100 atoms): 2,199 to 4,121 s each on 16 vCPUs (AMD EPYC).", "r²SCAN+rVV10 force constants in VASP, 4 runs (100 atoms): 619 to 938 s each on 16 vCPUs (AMD EPYC, Intel Xeon).", "r²SCAN+rVV10 elastic constants in VASP, with no result: 1,858 s on 16 vCPUs (AMD EPYC).", "HSE06 levels in VASP, 4 runs (100 atoms): 167 to 285 s each on 16 vCPUs (AMD EPYC).", "r²SCAN optical spectrum in VASP, 4 runs (100 atoms): 420 to 1,576 s each on 16 vCPUs (AMD EPYC, Intel Xeon).", "r²SCAN+rVV10 elastic constants in VASP, 5 runs (100 atoms): 625 to 1,347 s each on 16 vCPUs (AMD EPYC, Intel Xeon)."]}